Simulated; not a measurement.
{"formula": "Ca2ScZrBi4", "space_group": "P2/m", "property": "optical response and colour of a metal", "method": {"name": "r²SCAN+rVV10", "program": "dft", "known_error": "In our tests on 21 metals, its reflectance near 633 nm missed the measured one by 4 percentage points in the median, but by 19 to 28 in copper, TiN and AuAl₂, and in an earlier test by 38 in VN."}, "notes": ["The spectrum is that of independent particles, without local fields or spin–orbit coupling. The free electrons' damping isn't calculated, but taken as 0.1 eV. The transitions between bands are smeared by 0.1 eV, and their lifetimes, which would smooth peaks and dips, are left out.", "A reflectance is a flat surface's at normal incidence, and the colour is that of its mirror reflection in daylight. They and ε are means over polarisations. The film is free-standing and has that mean ε, and the sunlight is AM1.5G. The sphere is far smaller than the wavelength, and a value for a range is a mean over photon energy. The dip is the lowest clear local minimum from 390 to 750 nm, and its place is only rough.", "The lowest plasmon is taken as the first energy at which ε₁ rises through zero with an ε₂ under 2, or under 5 if that zero is sharp. The strongest peak of energy loss can lie far higher. Over 8 eV ε₁ often grazes zero, so the plasmon can be many eV wide, and another zero could have counted. Its energy hasn't been tested against measurement."], "structure": {"cell": {"a": 7.462, "b": 4.298, "c": 7.832, "beta": 108.42}, "sites": [["Ca", "1a", 0, 0, 0], ["Ca", "1e", 0.5, 0.5, 0], ["Sc", "1f", 0, 0.5, 0.5], ["Zr", "1g", 0.5, 0, 0.5], ["Bi", "2m", 0.2432, 0, 0.7272], ["Bi", "2n", 0.2578, 0.5, 0.2725]], "relaxed_in": "r²SCAN+rVV10", "starting_structure": "a calculated one from the Alexandria database"}, "values": {"unscreened_plasma_energy_of_free_electrons_eV": 2.89, "least_unscreened_plasma_energy_over_polarisations_eV": 2.2, "polarisation_of_plasmon_and_onset": "in the direction in which the crystal conducts best", "lowest_plasmon_eV": 14.47, "interband_onset_eV": null, "reflectance_percent": {"450 nm": 35, "550 nm": 34, "633 nm": 37, "650 nm": 39}, "permittivity_at_633_nm": {"ε1": 3.0, "ε2": 9.1}, "dip_in_reflectance": {"wavelength_nm": 480, "reflectance_percent": 33}, "interband_ε2": {"0.5 eV": 15, "0.75 eV": 17, "1 eV": 22, "1.25 eV": 19, "1.5 eV": 16, "2 eV": 8.9, "3 eV": 10, "5 eV": 8.4}, "colour_CIELAB": {"L*": 65, "a*": 4, "b*": 0, "C*": 4}, "sunlight_absorbed_by_an_opaque_piece_percent": 57, "daylight_through_a_10_nm_film_percent": 45, "width_of_hyperbolic_range_eV": 0.0, "absorption_of_a_small_sphere_in_water_um2_per_um3": {"400 to 700 nm": 15, "700 to 1350 nm": 7.2}, "mean_interband_ε2_from_800_to_2500_nm": 18}, "ground_state": {"method": "r²SCAN+rVV10", "program": "dft", "energy_above_hull_meV_per_atom": 16, "magnetic_order": "none"}, "notes_on_the_results": {"notes": ["The free electrons' plasma energy is 2.89 eV (3.2 along b, 3.1 along a and 2.2 perpendicular to the ab plane). The plasmon is given for light polarised in the direction in which the crystal conducts best. That polarisation's ε₁ first rises through zero at 0.62 eV, but with an ε₂ of 25 that is too damped to count as a plasmon. The lowest zero that is sharp, or has little loss, is the plasmon at 14.47 eV.", "Up to 8 eV, the mean ε₂ of the transitions between bands has local peaks of 22 at 1.0 eV, 14 at 4.0 eV and 7.6 at 6.4 eV. For light polarised in the direction in which the crystal conducts best, the ε₂ of the transitions between bands is already over 1 at 0.3 eV, the lowest energy that is looked at, so no onset is given. A clear window, in which it stays under 1 just above the plasmon, is looked for only where the plasmon lies under 5 eV.", "At 633 nm, depending on the polarisation, the reflectance runs from 35 to 39%, a contrast of 4 points.", "The absorption of a small sphere of it in water has no strong, clear peak between 0.5 and 5 eV, but rises to 65 μm² per μm³ by 5 eV. The sphere's plasmon needs ε₁ near −3.5 and a small ε₂.", "From 1.45 eV to 1.94 eV, ε₁ is negative for one polarisation and positive for another, and that is the widest of several such stretches. But to count as hyperbolic it has to be larger in size than ε₂ in both, and no such range is 0.05 eV wide. Within that stretch it comes nearest at 1.76 eV, where ε is −3.1 + 12i along a and 7.0 + 10i perpendicular to the ab plane."]}, "run_times": {"this_property": ["r²SCAN+rVV10 single point with independent-particle optics (8 atoms, 250 k-points, 137 bands, k·p interpolation between the k-points): 56 s on 16 vCPUs (AMD EPYC)."]}}